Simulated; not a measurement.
{"material": "amorphous SiO₂/largely crystalline HfO₂ with an oxide layer of 75% Lu and 25% Sn", "family": "dipole layers between amorphous silica and largely crystalline hafnia", "design": {"dopant": "Sn", "codopant": "Lu", "share": 75}, "added_cations_1e14_per_cm2": {"Lu": 5.44, "Sn": 1.81}, "method": "Learned potentials made this structure. NEP89 quenched the two films, and PET-MAD relaxed them, and then, with every mass set to 25 u, melted the middle of the stack at 5000 K, held it at 3200 K for 4.5 ps, cooled it to 1400 K in 9 ps and then to 100 K, and relaxed it. r²SCAN at 500 eV (PAW, Γ point, dipole correction) then relaxed it for up to 12 steps, towards 0.12 eV/Å. Atoms tagged 0 stayed where the potentials put them, and those tagged 2 moved as one body. The undoped stacks' and crystalline oxides' values were calculated beforehand in the DFT code, with the same PAW files. A threshold shift is the vacuum step of a blank, which is the same stack with a layer of HfO₂, less this stack's.", "check_against_measurements": "This method missed its check: for six elements, differences between mean shifts were 0.32 V off, where 0.25 was allowed and predicting no change gives 0.44. That supports a large change's direction, and not its size. The other quantities are unchecked. No measured shift was compared for Lu. No measured shift was compared for Sn.", "limits": "There is no silicon channel, gate metal or fixed charge, and the layer was put at the interface by hand. The potentials have no explicit long-range electrostatics. PET-MAD's energies favour large dipoles more than r²SCAN's do, so it probably exaggerates differences between layers. The slab's free faces can set its gap. The melt's height is fixed by an assumed volume for each oxide, which the added thickness mostly repeats.", "note": "This is one small glass. Its step scatters from glass to glass by 0.6 to 1.2 V, depending on the layer, so only the mean of many is a prediction. A state's shares are as the DFT code divides it among the atoms, and another division would give other shares.", "zero_of_the_shifts": "The blank only adds HfO₂ to HfO₂, which should shift nothing, yet its vacuum step lies 0.26 ± 0.05 V from that of the stack with no layer, for an unknown cause. So the zero of these shifts is unsure by about that much, and those from the blank were mostly more negative than the measured ones.", "threshold_shift_of_all_cells_V": {"mean": -0.332, "standard_error": 0.072, "cells": 120, "mean_from_the_stack_with_no_layer": -0.061}, "r2SCAN": {"vacuum_step_hafnia_less_silica_eV": -0.049, "slab_gap_eV": 2.193, "highest_filled_state_shares": {"O": 0.94, "Si": 0.0, "Hf": 0.04, "Lu": 0.02, "Sn": 0.0}, "lowest_empty_state_shares": {"O": 0.54, "Si": 0.01, "Hf": 0.02, "Lu": 0.04, "Sn": 0.39}, "threshold_shift_V": -1.728, "largest_force_left_eV_per_angstrom": 0.451, "dopants": {"Lu": {"effective_coordination_number": 5.4, "oxygen_bond_angstrom": 2.211, "share_of_its_oxygens_on_Si": 0.27, "share_of_its_oxygens_on_Hf": 0.65}, "Sn": {"effective_coordination_number": 3.6, "oxygen_bond_angstrom": 1.949, "share_of_its_oxygens_on_Si": 0.12, "share_of_its_oxygens_on_Hf": 0.5}}, "Si_O_Si_bridges": 44, "oxygens_on_one_Si": 8, "O_O_bonds": 0}, "structure_from_the_learned_potentials": {"cell_angstrom": [10.5, 10.5, 30.0], "elements": "O O Si O Si Si Si O O O O Si O O O O O O O Si O Si O Si O Si Si O O Si O Si O O O O O Si O O Si O Si Si O O Si O O O O Si Si O O O Si O Si O O O O O O O O Si O Si Si O O O O O Hf O O Hf Hf Hf O O Hf O O O O O Hf O O Hf Hf Hf Hf O O O O O Hf O Hf O O O Hf O O O O O O O Hf Hf Hf Hf Hf O Hf Hf O O O O O O Hf O O Hf O O O Hf O O Hf O O O Lu Sn O Lu O O Lu O O O O O Lu O O Lu O Lu Sn O O", "tags": "101011100100100101101010100100100100001110111010000001001110011101100010112121111111211222211212121111211221211222221111112121111111211112211111111111111111111111111", "positions_angstrom": [[3.592, 1.303, 10.251], [4.858, 1.587, 7.904], [6.164, 5.646, 10.407], [4.294, 5.002, 6.982], [1.434, 3.81, 14.738], [3.68, 5.534, 11.712], [1.618, 9.961, 11.539], [9.667, 4.363, 6.387], [8.791, 8.791, 8.53], [2.204, 4.864, 11.544], [9.619, 6.216, 8.05], [8.195, 3.984, 7.007], [4.753, 4.859, 10.71], [8.882, 0.385, 5.435], [7.023, 5.058, 6.651], [10.163, 4.547, 10.713], [2.601, 3.229, 6.171], [0.555, 0.661, 11.398], [8.908, 2.461, 11.025], [2.325, 1.642, 6.272], [3.426, 7.137, 11.301], [7.65, 1.052, 6.281], [4.74, 1.266, 15.752], [9.894, 7.629, 8.786], [4.66, 9.394, 10.705], [5.708, 5.776, 7.239], [1.197, 8.036, 6.511], [0.185, 6.268, 12.605], [0.794, 8.129, 8.108], [0.125, 5.529, 6.956], [6.331, 6.929, 11.326], [8.999, 10.402, 8.536], [2.305, 1.253, 7.875], [0.94, 8.714, 12.473], [0.942, 1.291, 5.529], [7.701, 0.554, 7.833], [5.988, 5.991, 8.827], [3.509, 1.893, 8.781], [5.33, 1.067, 12.27], [4.037, 9.588, 17.432], [10.183, 7.649, 11.988], [0.524, 9.231, 5.658], [4.245, 0.357, 11.399], [3.561, 8.278, 10.169], [2.105, 5.28, 14.991], [8.339, 3.732, 8.604], [0.652, 4.801, 12.014], [3.242, 3.494, 8.791], [4.696, 9.592, 7.347], [5.389, 7.23, 6.577], [7.774, 2.646, 6.228], [4.857, 0.524, 6.646], [4.173, 8.086, 7.255], [7.447, 4.674, 10.74], [3.883, 7.493, 8.749], [3.593, 0.827, 5.662], [8.731, 3.869, 10.219], [2.93, 10.441, 12.334], [8.441, 9.558, 13.6], [1.544, 5.079, 7.616], [6.196, 0.616, 5.748], [8.78, 0.426, 12.723], [3.787, 7.848, 14.303], [10.107, 7.536, 10.392], [0.556, 6.672, 5.89], [8.975, 0.142, 10.096], [8.881, 8.265, 12.665], [10.387, 0.167, 6.015], [2.803, 8.039, 6.394], [2.924, 4.26, 7.386], [9.434, 0.984, 11.372], [10.269, 0.291, 7.626], [2.58, 2.853, 21.889], [8.972, 9.798, 18.127], [5.974, 4.552, 22.741], [4.919, 2.806, 21.137], [1.699, 6.299, 23.718], [4.901, 6.292, 21.365], [4.8, 3.525, 18.257], [8.456, 4.696, 19.58], [1.336, 5.745, 19.943], [2.792, 1.114, 16.036], [10.22, 8.964, 20.236], [8.343, 7.975, 21.762], [9.384, 1.05, 23.496], [8.355, 0.957, 21.678], [9.814, 4.479, 18.141], [5.972, 1.052, 22.748], [8.17, 2.8, 23.842], [3.029, 8.05, 23.679], [6.862, 6.305, 22.123], [1.614, 6.404, 18.111], [0.424, 3.68, 15.997], [1.699, 9.796, 23.721], [3.874, 8.074, 21.635], [6.863, 2.801, 22.123], [0.191, 2.627, 17.859], [8.168, 6.294, 23.838], [9.104, 7.13, 17.56], [1.293, 3.751, 19.422], [8.664, 2.221, 17.888], [9.881, 6.209, 20.044], [9.386, 4.551, 23.483], [7.092, 4.926, 18.011], [3.219, 2.907, 19.304], [3.025, 1.048, 23.669], [10.448, 2.792, 22.779], [2.322, 8.02, 20.128], [6.862, 9.802, 22.126], [8.369, 4.597, 21.746], [3.06, 0.981, 19.972], [8.168, 9.796, 23.849], [10.447, 6.298, 22.782], [10.446, 9.796, 22.791], [5.972, 8.052, 22.75], [0.659, 4.545, 24.556], [3.983, 4.536, 21.955], [3.929, 1.063, 21.858], [10.321, 9.672, 16.676], [7.358, 6.408, 16.562], [3.018, 7.984, 18.189], [0.66, 7.804, 15.724], [9.384, 8.05, 23.491], [8.705, 8.014, 19.474], [3.027, 4.552, 23.668], [0.394, 1.015, 16.566], [6.247, 6.944, 14.956], [2.373, 9.896, 21.836], [0.02, 1.172, 19.48], [6.038, 4.523, 15.711], [5.733, 9.477, 18.513], [4.882, 9.827, 21.292], [0.659, 1.05, 24.565], [8.362, 0.925, 19.406], [4.671, 7.956, 19.481], [3.426, 4.88, 19.959], [2.348, 6.13, 21.832], [1.698, 2.797, 23.716], [0.658, 8.045, 24.563], [4.197, 6.523, 17.283], [1.263, 10.078, 19.964], [2.352, 2.223, 17.631], [7.553, 2.873, 20.154], [8.736, 5.5, 15.426], [6.072, 1.0, 14.227], [1.964, 8.338, 14.418], [1.433, 9.4, 18.042], [0.091, 5.816, 16.59], [6.822, 9.512, 13.721], [6.758, 8.015, 17.748], [5.214, 5.712, 18.994], [6.486, 0.853, 18.354], [0.57, 3.806, 13.284], [1.887, 10.146, 15.032], [9.167, 9.593, 14.995], [7.204, 6.316, 20.07], [4.293, 5.719, 15.302], [2.15, 9.17, 10.21], [4.393, 5.592, 13.131], [5.634, 7.687, 13.147], [7.388, 2.304, 15.112], [6.523, 2.757, 17.18], [7.527, 4.202, 14.224], [7.273, 9.578, 20.084], [2.484, 2.59, 14.727]]}, "structure_after_r2SCAN": {"cell_angstrom": [10.5, 10.5, 30.0], "elements": "O O Si O Si Si Si O O O O Si O O O O O O O Si O Si O Si O Si Si O O Si O Si O O O O O Si O O Si O Si Si O O Si O O O O Si Si O O O Si O Si O O O O O O O O Si O Si Si O O O O O Hf O O Hf Hf Hf O O Hf O O O O O Hf O O Hf Hf Hf Hf O O O O O Hf O Hf O O O Hf O O O O O O O Hf Hf Hf Hf Hf O Hf Hf O O O O O O Hf O O Hf O O O Hf O O Hf O O O Lu Sn O Lu O O Lu O O O O O Lu O O Lu O Lu Sn O O", "tags": "101011100100100101101010100100100100001110111010000001001110011101100010112121111111211222211212121111211221211222221111112121111111211112211111111111111111111111111", "positions_angstrom": [[3.51, 1.264, 10.229], [4.858, 1.587, 7.904], [6.065, 5.586, 10.392], [4.294, 5.002, 6.982], [1.124, 3.833, 14.664], [3.519, 5.499, 11.61], [1.532, 9.977, 11.512], [9.667, 4.363, 6.387], [8.791, 8.791, 8.53], [2.04, 4.895, 11.371], [9.619, 6.216, 8.05], [8.195, 3.984, 7.007], [4.626, 4.842, 10.636], [8.882, 0.385, 5.435], [7.023, 5.058, 6.651], [10.016, 4.574, 10.656], [2.601, 3.229, 6.171], [0.486, 0.696, 11.44], [8.812, 2.445, 11.057], [2.325, 1.642, 6.272], [3.381, 7.146, 11.275], [7.65, 1.052, 6.281], [4.811, 1.399, 15.664], [9.894, 7.629, 8.786], [4.601, 9.376, 10.738], [5.708, 5.776, 7.239], [1.197, 8.036, 6.511], [0.078, 6.251, 12.579], [0.794, 8.129, 8.108], [0.125, 5.529, 6.956], [6.234, 6.843, 11.348], [8.999, 10.402, 8.536], [2.305, 1.253, 7.875], [0.814, 8.765, 12.458], [0.942, 1.291, 5.529], [7.701, 0.554, 7.833], [5.988, 5.991, 8.827], [3.509, 1.893, 8.781], [5.219, 1.18, 12.201], [3.438, 9.996, 17.353], [10.115, 7.645, 11.97], [0.524, 9.231, 5.658], [4.164, 0.355, 11.393], [3.49, 8.293, 10.141], [1.6, 5.389, 14.923], [8.339, 3.732, 8.604], [0.521, 4.804, 11.932], [3.242, 3.494, 8.791], [4.696, 9.592, 7.347], [5.389, 7.23, 6.577], [7.774, 2.646, 6.228], [4.857, 0.524, 6.646], [4.173, 8.086, 7.255], [7.296, 4.566, 10.763], [3.883, 7.493, 8.749], [3.593, 0.827, 5.662], [8.622, 3.832, 10.226], [2.86, 10.412, 12.315], [8.126, 9.446, 13.434], [1.544, 5.079, 7.616], [6.196, 0.616, 5.748], [8.642, 0.356, 12.707], [3.462, 7.831, 14.211], [10.118, 7.543, 10.378], [0.556, 6.672, 5.89], [8.981, 0.15, 10.091], [8.75, 8.208, 12.567], [10.387, 0.167, 6.015], [2.803, 8.039, 6.394], [2.924, 4.26, 7.386], [9.358, 0.979, 11.398], [10.269, 0.291, 7.626], [1.971, 3.081, 21.66], [8.327, 10.012, 18.086], [5.353, 4.794, 22.536], [4.309, 3.038, 20.945], [1.078, 6.541, 23.512], [4.298, 6.526, 21.162], [4.133, 3.758, 18.066], [7.87, 4.958, 19.321], [0.773, 5.967, 19.773], [2.824, 1.227, 16.086], [9.695, 9.213, 20.167], [7.726, 8.185, 21.556], [8.764, 1.292, 23.29], [7.708, 1.248, 21.466], [9.158, 4.671, 17.812], [5.352, 1.294, 22.543], [7.55, 3.042, 23.637], [2.408, 8.292, 23.474], [6.241, 6.547, 21.917], [1.055, 6.61, 17.949], [-0.046, 3.756, 15.782], [1.079, 10.038, 23.516], [3.224, 8.28, 21.449], [6.242, 3.043, 21.918], [-0.474, 2.727, 17.558], [7.548, 6.536, 23.633], [8.761, 7.56, 17.336], [0.652, 3.989, 19.167], [7.964, 2.387, 17.646], [9.298, 6.419, 19.813], [8.765, 4.792, 23.277], [6.532, 5.429, 17.588], [2.509, 3.134, 19.132], [2.404, 1.29, 23.463], [9.827, 3.034, 22.574], [1.705, 8.27, 19.901], [6.242, 10.044, 21.921], [7.772, 4.845, 21.519], [2.436, 1.215, 19.804], [7.547, 10.038, 23.643], [9.826, 6.54, 22.577], [9.826, 10.038, 22.586], [5.351, 8.294, 22.544], [0.039, 4.787, 24.35], [3.386, 4.772, 21.763], [3.333, 1.304, 21.673], [9.668, 9.746, 16.664], [7.03, 7.072, 16.533], [2.371, 8.215, 17.956], [0.445, 8.069, 15.676], [8.764, 8.292, 23.286], [8.207, 8.285, 19.457], [2.406, 4.794, 23.462], [-0.534, 1.089, 16.348], [5.962, 6.667, 14.712], [1.833, 10.103, 21.651], [-0.605, 1.403, 19.295], [5.22, 4.178, 15.44], [5.03, 9.779, 18.662], [4.326, 10.072, 20.856], [0.038, 1.292, 24.359], [7.761, 1.169, 19.27], [3.996, 8.079, 19.232], [2.803, 5.118, 19.764], [1.774, 6.421, 21.633], [1.077, 3.039, 23.51], [0.037, 8.287, 24.358], [3.605, 6.783, 17.026], [0.715, 10.36, 19.795], [1.742, 2.234, 17.465], [6.91, 3.196, 19.885], [8.344, 5.869, 15.187], [6.133, 1.194, 14.041], [1.782, 8.678, 14.452], [0.844, 9.665, 17.894], [-0.283, 5.948, 16.359], [6.498, 9.478, 13.378], [6.114, 8.455, 17.569], [4.598, 5.976, 18.772], [5.759, 1.123, 18.445], [0.46, 3.733, 13.129], [1.867, 10.533, 14.861], [8.524, 9.407, 14.971], [6.596, 6.538, 19.836], [3.707, 5.698, 15.211], [2.082, 9.18, 10.19], [4.15, 5.529, 13.065], [5.228, 7.701, 12.958], [7.334, 2.889, 14.212], [5.819, 2.881, 17.19], [6.894, 4.719, 14.571], [6.746, 9.793, 19.949], [2.35, 2.808, 14.85]]}, "run_times": ["melt and quench of 2 cells with the learned potential PET-MAD, 64 runs (165 atoms): 3,863 to 7,156 s each on 4 vCPUs (AMD EPYC).", "r²SCAN relaxation, 128 runs (165 atoms): 141 to 1,082 s each on 16 vCPUs (AMD EPYC, Intel Xeon).", "HSE06 single point, 4 runs (165 atoms): 471 to 678 s each on 16 vCPUs (AMD EPYC)."]}